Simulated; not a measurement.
{"formula": "AgInTeS", "space_group": "Cc", "property": "self-trapping of a carrier as a small polaron", "of": {"carrier": "hole"}, "method": {"name": "r²SCAN+rVV10 supercell at one k-point, searched from several distortions in PBEsol, with the carrier's self-interaction avoided by taking its energy from an orbital of the distorted, neutral cell and its forces from a run with a twentieth of it", "program": "VASP 6.6.1, with our DFT code for the permittivities", "known_error": "In 34 cases in oxides and halides, of which only three were free holes, it agreed with measurement on whether a carrier traps itself."}, "notes": ["A starting distortion around a single atom was calculated for Te, Ag and S, and for no other element.", "The values leave out spin–orbit coupling.", "The remaining notes are on the crystal's structure and ground state.", "r²SCAN+rVV10 puts Cu's and Ag's filled d levels too high, so such a compound's gap is typically 0.6 to 1.1 eV too narrow, and can close."], "values": {"trapping_energy_eV": 0.0}, "structure": {"cell": {"a": 8.691, "b": 8.729, "c": 7.32, "beta": 124.99}, "sites": [["Ag", "4a", 0, 0.1568, 0], ["In", "4a", 0.0345, 0.3861, 0.5001], ["Te", "4a", 0.1433, 0.1172, 0.7469], ["S", "4a", 0.1464, 0.3856, 0.2531]], "relaxed_in": "r²SCAN+rVV10", "starting_structure": "a calculated one from the Open Quantum Materials Database"}, "ground_state": {"method": "r²SCAN+rVV10", "program": "our DFT code", "energy_above_hull_meV_per_atom": 34, "magnetic_order": "none"}, "repeats": [{"of": "the study of self-trapping", "report": ["Self-trapping wasn't repeated, since no localised state was found."]}], "notes_on_the_results": {"notes": ["The supercell has 48 atoms, and its images lie 11.4 Å apart. In that cell, at one mean-value k-point, away from Γ, VASP relaxed five starting distortions with PBEsol, in which none bound the hole, and then the likeliest of them with r²SCAN+rVV10. In r²SCAN+rVV10, at that k-point, the undistorted cell's highest filled orbital is 38% on Ag, 36% on Te, 20% on S and 6% on In, counting only what lies within spheres about the atoms.", "No self-trapped hole was found. From the likeliest starting structure it spread too far to count as localised in both functionals, even when the forces that it exerts on the atoms were artificially increased. So the trapping energy is given as 0. A large polaron, wider than the cell, isn't ruled out."]}, "run_times": {"this_property": ["Our DFT code, r²SCAN single point, 2 runs (8 atoms): 7 s (45 k-points) and 15 s (180 k-points) on 4 vCPUs (AMD EPYC).", "Our DFT code, r²SCAN single point with band energies (8 atoms, 5×5×5 k-mesh, bands at 171 k-points): 21 s on 16 vCPUs (AMD EPYC).", "Our DFT code, r²SCAN single point with band energies (8 atoms, 5×5×5 k-mesh, bands at 5 k-points): 23 s on 4 vCPUs (AMD EPYC).", "Our DFT code, r²SCAN DFPT Γ-point phonons, permittivity and Born charges with their ground state (8 atoms, 180 k-points, further k-points of its own for the field's response): 2.6 min on 16 vCPUs (AMD EPYC).", "pydefect, finite-size charge corrections: 2 s on 4 vCPUs (Intel Xeon)."]}}